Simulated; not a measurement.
{"property": "capture of carriers at a defect's level", "host": "α-quartz SiO₂", "formula": "SiO2", "space_group": "P3_221", "defect": "C on a site of O next to Sn on a site of Si", "symbol": "C_O–Sn_Si", "level": "(+1/0)", "method": "Every value is calculated by DFT, and not measured, in our plane-wave PAW DFT code. Each is under its method's name: the screened hybrid HSE06; DD-r²SCAN, which is r²SCAN with a share of 1/ε∞ = 0.417 of unscreened exact exchange; the middle-range hybrid HISS; or plain r²SCAN, whose gap is too narrow. The cell has 144 sites, on r²SCAN's lattice, with one mean-value k-point and smooth cutoffs centred on 510 eV (HSE06 and HISS) and 540 eV (DD-r²SCAN and r²SCAN). Each charge's start came from a search of many sites, shapes and spins in r²SCAN and HSE06, on an earlier build. HSE06 relaxed those starts. To find two states that a downhill path joins, one charge's structure is then given the other charge and relaxed. Each method relaxed both states at those spins, and followed each along the line through the minima, with closed shells kept unpolarised. Lower electronic states were searched for at both minima's structures, and not at the other points. The points take a looser SCF tolerance than the default, which moved a test's energy by under 0.2 meV. Where the carrier leaves its orbital on the defect, the difference of the two curves is extended as a straight line. Levels have Kumagai and Oba's correction (Phys. Rev. B 89, 195205), and count from that method's own band edges. The ions beyond the cell are added, as a second vibration that a point charge displaces, to the relaxation energies, Huang–Rhys factors, light, barriers and cross-sections. Cross-sections follow Alkauskas, Yan and Van de Walle (Phys. Rev. B 90, 075202), on each method's anharmonic curves. All take HSE06's electron–phonon coupling with the bands within 26 meV of the edge, uncorrected for the cell's charge, and a point charge's Sommerfeld factor at HSE06's harmonic mean mass. That analysis is by our own code. There is no spin–orbit coupling, dispersion term, vibrational entropy or narrowing of the gap by vibrations.", "lab_check": {"result": "This kind missed most of the marks that were set before it was compared with measurements. Only its levels passed. The figures are HSE06's, mostly for Si, Ge and GaN, and no gate oxide or silicon nitride was checked.", "levels": "Passed in HSE06 and DD-r²SCAN, and missed in the other two. 55 of 57 were found, and missed by 0.13 eV on average (10% of the gap), and by up to 0.67. DD-r²SCAN's missed by 0.13, HISS's by 0.18 and r²SCAN's by 0.28. Differences within a host missed by 0.14 eV, which is 90% of their mean size, though those over 0.2 eV had the right sign in 93% of pairs. The only three in oxides (Ga₂O₃ and ZnO) were all about 0.4 eV too shallow (34 to 71% of their depth). HSE06's gaps of GaN and AlN are 8% too narrow, and the other hybrids' 5 to 16% too wide. Oxides' gaps may be further off.", "relaxation_energies": "Missed. 20 were too large by 0.17 eV on average (53% of the measured mean), as an offset and not a factor, and the other hybrids' were larger still. In GaN about 0.07 eV of that comes from how the measured ones are defined. Changes within a host were good to 28%, and those over 0.1 eV had the right sign in 96% of pairs. Ten phonon energies were 37% too low, largely as they leave out the ions beyond the cell.", "light": "Missed. All 16 energies were too low, by 0.45 eV on average (17%; DD-r²SCAN's missed by 12% and HISS's by 11%) and by up to 1.3 in ZnO, though changes over 0.2 eV within a host all had the right sign. Ten widths in GaN were within 11% on average, but their order was unreliable.", "cross_sections": "Missed badly. 30 of 44 got a value. The 16 that release under three times their relaxation energy were off by a median factor of 10, and by up to 10⁵. The other 14 were off by a median factor of about 6,000, and by up to 10¹⁰ or more, nearly all too low, as were all 7 at attractive centres.", "barriers": "Missed. The cross-sections' own had a value for only 11, which missed by 0.02 eV on average, or as much as their size. Of the 16 classical barriers on the curves, 8 were under 0.1 eV, and the rest were 0.12 to 2.3 eV. So a high barrier or a small cross-section here doesn't show that the real capture is slow."}, "known_error": "A random sample, of 69 levels of 25 defects, was repeated in HSE06 in a cell about twice as large, at one k-point. In gaps over 2 eV the levels moved by 0.3% of the gap on average, the relaxation energies by 1.5% of their mean and the barriers by 5% of theirs. In narrower gaps those were 1.3%, 7% and 27%, the last mostly in a few cases. Cross-sections typically moved under twofold, but at worst by over 10⁵ (in Ge). By the later, fuller set of those repeats, about one in nine distances between the minima, and one in seven Huang–Rhys factors, moved by 10% or more. Searching 26 crossings in all coordinates changed their barriers by about 20% of their mean, and lowered 5 by over 0.1 eV. In a small cell, VASP's HSE06 repeated 172 sums of the two relaxation energies to 0.3% of their mean in the wider gaps, and to 0.5% in the narrower. In one more it ended in another electronic state, and was 55% higher. A barrier that rests on an extended curve is rough. Searching 61 defects again, with three times the random moves, found a lower state at 7 of their 183 stable charges (4%).", "definitions": "Q is the mass-weighted distance along the straight line from the higher charge's minimum (x = 0) to the lower's (x = 1). A charge's relaxation energy is its energy at the other's structure above its own minimum. Its phonon energy is from the cell's curvature along Q about that minimum, and its Huang–Rhys factor counts the phonons in its relaxation. A barrier on the curves is the least classical energy at which the two states meet, with the carrier at its band's edge. Tunnelling or a crossing off the line can make a real activation energy far lower, and a repulsive centre's field adds to it. Marcus's is (released − λ)²/4λ, for the mean relaxation energy λ, where the two are within twofold. A capture is inverted if it releases more than the final charge's relaxation energy. Light's energies are vertical ones, between the level and that band's edge. They're given where they lie in the gap and both charges keep the carrier on the defect, and don't show that it glows. A width is at half height, for a Gaussian. It takes one vibration along the line for all those in the cell, and so is narrower than they would give wherever soft and stiff ones both take part. A cross-section is for direct capture by many phonons alone, into one final structure, and is the coefficient over √(3kT/m), with the density-of-states mass. It leaves out capture through excited or hydrogen-like states, other vibrations, Auger capture and light, so a real one can be far larger. The carrier is taken to be in its band, though many oxides trap holes by themselves. A host's atom between the sites, with an empty site beside it, has sometimes just swung aside by about 1 Å, with its bonds whole. A small v is a vacancy.", "notes_with_values_in_HSE06_unless_they_name_another_method": ["Some of these results are doubtful; see the notes after them."], "band_gap_eV": {"HSE06": 7.82, "DD-r²SCAN": 10.58, "HISS": 8.97, "r²SCAN": 6.61}, "level_above_valence_band_eV": {"HSE06": 2.84, "DD-r²SCAN": 4.54, "HISS": 3.46, "r²SCAN": 2.08}, "distance_between_the_minima_u½Å": {"HSE06": 3.54, "DD-r²SCAN": 3.72, "HISS": 3.57, "r²SCAN": 3.42}, "longest_move_of_an_atom_Å": {"HSE06": 0.27, "DD-r²SCAN": 0.28, "HISS": 0.27, "r²SCAN": 0.26}, "part_of_each_relaxation_energy_from_ions_beyond_the_cell_eV": 0.33, "states": [{"charge": 1, "net_spin_μB": 1, "structure_in_HSE06": "One Sn lies 0.65 Å from a 4-fold site of Si, with 2 O at 1.92 to 1.94 Å, 1 C at 2.30 Å and 1 Si at 2.60 Å. One C lies 0.33 Å from a 2-fold site of O, with 1 O at 1.16 Å, 1 Si at 1.97 Å and 1 Sn at 2.30 Å. A 2-fold site of O is empty, 2.80 Å from the O, 1.14 Å from the Sn and 2.62 Å from the C. Only an atom's twelve nearest neighbours are counted, and others may be as near as the last.", "relaxation_energy_eV": {"HSE06": 1.07, "DD-r²SCAN": 1.18, "HISS": 1.16, "r²SCAN": 0.98}, "phonon_energy_meV": {"HSE06": 21, "DD-r²SCAN": 21, "HISS": 22, "r²SCAN": 21}, "Huang_Rhys_factor": {"HSE06": 38.0, "DD-r²SCAN": 42.0, "HISS": 40.0, "r²SCAN": 34.0}}, {"charge": 0, "net_spin_μB": 0, "structure_in_HSE06": "One O lies between the sites, with 1 C at 1.21 Å, 3 Si at 2.46 to 2.84 Å, 6 O at 2.48 to 3.00 Å and 1 Sn at 2.95 Å. One Sn lies 0.55 Å from a 4-fold site of Si, with 2 O at 1.96 to 1.97 Å, 1 C at 2.16 Å and 1 Si at 2.57 Å. One C lies 0.44 Å from a 2-fold site of O, with 1 O at 1.21 Å, 1 Si at 1.87 Å and 1 Sn at 2.16 Å. A 2-fold site of O is empty, 3.09 Å from the O, 1.08 Å from the Sn and 2.68 Å from the C.", "relaxation_energy_eV": {"HSE06": 1.22, "DD-r²SCAN": 1.32, "HISS": 1.3, "r²SCAN": 1.12}, "phonon_energy_meV": {"HSE06": 26, "DD-r²SCAN": 26, "HISS": 27, "r²SCAN": 25}, "Huang_Rhys_factor": {"HSE06": 37.0, "DD-r²SCAN": 41.0, "HISS": 39.0, "r²SCAN": 34.0}}], "electron_capture": {"reaction": "C_O–Sn_Si(+1) + e⁻ → C_O–Sn_Si(0)", "centre": "attractive", "energy_released_eV": {"HSE06": 4.98, "DD-r²SCAN": 6.04, "HISS": 5.51, "r²SCAN": 4.53}, "barrier_rests_on_an_extended_curve_in": "HSE06 and r²SCAN", "barrier_on_the_curves_eV": {"DD-r²SCAN": "over 2.5", "HISS": "over 2.5"}, "Marcus's_barrier_eV": {"HSE06": "over 2.5", "DD-r²SCAN": "over 2.5", "HISS": "over 2.5", "r²SCAN": "over 2.5"}, "emitted_light_eV": {"HSE06": 3.77, "DD-r²SCAN": 4.71, "HISS": 4.21, "r²SCAN": 3.41}, "its_width_at_0_K_eV": {"HSE06": 0.59, "DD-r²SCAN": 0.6, "HISS": 0.61, "r²SCAN": 0.58}, "absorbed_light_that_frees_the_carrier_eV": {"HSE06": 6.05, "DD-r²SCAN": 7.21, "HISS": 6.67, "r²SCAN": 5.51}, "doubts_on_the_cross_section": "In HSE06 the capture releases over three times its relaxation energy, where one vibration gives far too little, and other routes usually take over. An attractive centre often captures much faster through its hydrogen-like states.", "direct_multiphonon_cross_section_at_300_K_cm²": {"HSE06": "under 1e-24", "DD-r²SCAN": "under 1e-24", "HISS": "under 1e-24", "r²SCAN": "under 1e-24"}, "in_HSE06": {"coupling_eV_per_u½Å": 0.0098, "coupling_taken_at": "C_O–Sn_Si(0)", "Sommerfeld_factor_at_300_K": 25.0}}, "hole_capture": {"reaction": "C_O–Sn_Si(0) + h⁺ → C_O–Sn_Si(+1)", "centre": "neutral", "energy_released_eV": {"HSE06": 2.84, "DD-r²SCAN": 4.54, "HISS": 3.46, "r²SCAN": 2.08}, "barrier_on_the_curves_eV": {"DD-r²SCAN": "over 2.5"}, "Marcus's_barrier_eV": {"HSE06": 0.63, "DD-r²SCAN": 2.17, "HISS": 1.01, "r²SCAN": 0.25}, "emitted_light_eV": {"HSE06": 1.77, "DD-r²SCAN": 3.37, "HISS": 2.3, "r²SCAN": 1.1}, "its_width_at_0_K_eV": {"HSE06": 0.56, "DD-r²SCAN": 0.58, "HISS": 0.58, "r²SCAN": 0.55}, "absorbed_light_that_frees_the_carrier_eV": {"HSE06": 4.06, "DD-r²SCAN": 5.87, "HISS": 4.76, "r²SCAN": 3.2}, "direct_multiphonon_cross_section_at_300_K_cm²": {"HSE06": 2e-21, "DD-r²SCAN": "under 1e-24", "HISS": 2.1e-24, "r²SCAN": 3.1e-18}, "in_HSE06": {"coupling_eV_per_u½Å": 0.0056, "coupling_taken_at": "C_O–Sn_Si(+1)", "Sommerfeld_factor_at_300_K": 1.0, "coefficient_at_300_K_cm³_per_s": 1.1e-14, "cross_section_cm²": {"150 K": 7.7e-22, "450 K": 6.5e-21}, "its_activation_energy_near_300_K_eV": 0.06}}, "agreement_between_methods": {"the_level_lies": {"in the gap's lower half": "HSE06, DD-r²SCAN, HISS and r²SCAN"}, "the_lower_barrier_on_the_curves_is": {"the hole's": "HSE06, HISS and r²SCAN", "neither, within 0.05 eV or both too high": "DD-r²SCAN"}, "the_electron's_capture_is": {"inverted": "HSE06, DD-r²SCAN, HISS and r²SCAN"}, "the_hole's_capture_is": {"inverted": "HSE06, DD-r²SCAN, HISS and r²SCAN"}, "range_of_λ_among_the_hybrids_as_percent_of_its_mean": 9}, "atoms_in_HSE06": {"orbital_that_takes_the_carrier": "By Löwdin's projections at x = 0.5 and one k-point, which can make like atoms differ, it has 37% on O1 (mostly p), 20% on C1 (mostly p), 15% on Sn1 (mostly p) and 7% on Si2 (mostly p), and 0% on the half of the atoms that is furthest from the defect.", "bonds_and_near_distances_that_change_most_Å_from_+1_to_0": ["Sn1–C1 2.302 → 2.157", "Si2–C1 1.966 → 1.873", "O1–C1 1.163 → 1.207", "O2–Sn1 1.918 → 1.956", "Si1–Sn1 2.599 → 2.569", "O3–Sn1 1.938 → 1.967"], "columns": "atom | place at x = 0, in Å from the defect's middle | move to x = 1, in Å | moments at x = 0 and 1, in μB | Bader charges likewise", "nearest_atoms": ["O1 | 1.37 0.64 0.47 | 0.22 0.07 0.14 | 0.36 0.00 | -1.06 -1.16", "Sn1 | -1.11 -0.67 -0.42 | 0.23 0.10 0.04 | 0.13 0.00 | 1.55 1.59", "C1 | 0.90 -0.41 0.66 | 0.07 0.08 0.03 | 0.23 0.00 | 0.43 0.06", "Si1 | -2.26 1.07 -1.99 | 0.04 -0.06 0.06 | 0.03 0.00 | 2.93 2.67", "O3 | -1.72 -1.50 1.21 | -0.01 0.04 -0.07 | 0.02 0.00 | -1.47 -1.51", "Si2 | 2.02 -1.40 1.94 | -0.05 0.04 -0.04 | 0.10 0.00 | 3.26 3.24"]}, "curves_in_HSE06": {"columns": "x | Q in u½Å | the cell's energy in eV above its own minimum, of C_O–Sn_Si(+1) | of C_O–Sn_Si(0). Brackets mark a point that the curve leaves out, as one charge's electrons are changing their state there or before it, and a dash one that wasn't obtained.", "points": ["-2.11 | -7.45 | 2.607 | (6.721)", "-1.53 | -5.40 | 1.395 | 4.775", "-0.98 | -3.45 | 0.585 | 3.091", "-0.45 | -1.59 | 0.129 | 1.762", "0.00 | 0.00 | 0.000 | 0.883", "0.25 | 0.88 | 0.043 | 0.511", "0.50 | 1.77 | 0.175 | 0.233", "0.75 | 2.65 | 0.406 | 0.060", "1.00 | 3.54 | 0.740 | 0.000", "1.38 | 4.90 | 1.474 | 0.151", "1.76 | 6.23 | 2.466 | 0.612", "2.14 | 7.56 | 3.733 | 1.410", "2.53 | 8.94 | (5.308) | 2.608"]}, "host_crystal": {"primitive_cell_Å": ["4.9192 0.0000 0.0000", "-2.4596 4.2602 0.0000", "0.0000 0.0000 5.4160"], "supercell_matrix": [[-2, 1, 0], [-2, -3, 0], [2, 1, 2]], "nearest_image_Å": 13, "means_over_directions_in_r²SCAN": {"optical_permittivity": 2.4, "static_permittivity": 4.5, "mean_longitudinal_optical_phonon_meV": 124}, "masses_of_one_band_and_valley_in_HSE06": {"electron": {"density_of_states": 0.49, "harmonic_mean": 0.49}, "hole": {"density_of_states": 4.2, "harmonic_mean": 3.0}}}, "notes_on_the_results": {"notes_with_values_in_HSE06_unless_they_name_another_method": ["This C_O–Sn_Si(+1) lies 0.10 eV above the lowest that was found at that charge, and so is metastable. The level between the two charges' lowest states is at 2.94 eV from the valence band's edge.", "C_O–Sn_Si(+1) is never the lowest charge (a negative U), by at least 0.10 eV: +2 and 0 are equal at 3.04 eV from the valence band's edge.", "In the search for starts C_O–Sn_Si(0) had another spin within 0.1 eV, so its spin is undecided.", "In r²SCAN the search's lowest C_O–Sn_Si(0) had a net spin of 2 μB, but that method's values here are at HSE06's spin.", "A level that involves a strongly relaxed state can depend on the cell. "]}, "run_times": ["HSE06 relaxation and search for lower electronic states in our DFT code, 4 runs (144 atoms): 18 to 27 s each on one H100.", "HSE06 in our DFT code: both charges' relaxations, the points of both curves, and the searches for lower electronic states (144 atoms): 136 s on one H100.", "HSE06 relaxation of the perfect supercell, and band edges in the primitive cell, in our DFT code (144 atoms): 15 s on one H200.", "HSE06 electron–phonon couplings with the band edges in our DFT code (144 atoms): 103 s on one H100.", "DD-r²SCAN in our DFT code: both charges' relaxations, the points of both curves, and the searches for lower electronic states (144 atoms): 207 s on one H100.", "DD-r²SCAN relaxation of the perfect supercell, and band edges in the primitive cell, in our DFT code (144 atoms): 14 s on one H200.", "HISS in our DFT code: both charges' relaxations, the points of both curves, and the searches for lower electronic states (144 atoms): 241 s on one H100.", "HISS relaxation of the perfect supercell, and band edges in the primitive cell, in our DFT code (144 atoms): 24 s on one H200.", "r²SCAN in our DFT code: both charges' relaxations, the points of both curves, and the searches for lower electronic states (144 atoms): 650 s on 32 vCPUs (Intel Xeon 6975P-C).", "r²SCAN relaxation of the perfect supercell, and band edges in the primitive cell, in our DFT code (144 atoms): 10 s on 32 vCPUs (AMD EPYC)."]}